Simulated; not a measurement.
{"series": "Responses to fields and strains: AlN with n In on cation sites, in a cell of 48 formula units, as a film at -1% strain", "what_changes": "the number n", "about": "These values are gathered from the members' own records, and the series may have further members that aren't given here. A pair of members is compared in the methods that have both. The methods disagree on it if two put it in opposite orders, each by more than any stated margin, and it's otherwise too close to tell if one is within that margin. Signs are counted likewise. A percentage is null where the mean size is within the margin. Agreement between methods doesn't show that they're right.", "quantities": [{"quantity": "the wurtzite phase's static permittivity along c", "methods_and_checks": ["DFT, for one domain at 0 K, from structures that the learned potential PET-MAD proposed. Each functional has its own relaxations. Against measurements, the static permittivity of stress-free cells in r²SCAN+rVV10 had errors of −35 to +15% (9 values) in AlN and its alloys."], "members": [{"member": "n = 0 (Al48N48)", "r²SCAN+rVV10": 8.97, "r²SCAN": 9.0, "PBEsol": 9.59, "LDA": 9.34}, {"member": "n = 4 (Al44In4N48)", "r²SCAN+rVV10": 9.28, "r²SCAN": 9.32, "PBEsol": 9.91, "LDA": 9.63}, {"member": "n = 8 (Al40In8N48)", "r²SCAN+rVV10": 9.59, "r²SCAN": 9.64, "PBEsol": 10.22, "LDA": 9.91}, {"member": "n = 16 (Al32In16N48)", "r²SCAN+rVV10": 10.23, "r²SCAN": 10.29, "PBEsol": 10.92, "LDA": 10.54}], "agreement": {"margin": 0.05, "all methods": {"on_each_member's_sign": {"agree": 4, "disagree": 0}, "on_each_pair's_order": {"agree": 6, "disagree": 0}}, "r²SCAN against r²SCAN+rVV10": {"on_each_member's_sign": {"agree": 4, "disagree": 0}, "on_each_pair's_order": {"agree": 6, "disagree": 0}, "mean_difference": 0.045, "mean_absolute_difference_as_percent_of_the_mean_size": 0.5, "mean_absolute_difference_in_changes_between_members_as_percent_of_their_mean_size": 2.4}, "PBEsol against r²SCAN+rVV10": {"on_each_member's_sign": {"agree": 4, "disagree": 0}, "on_each_pair's_order": {"agree": 6, "disagree": 0}, "mean_difference": 0.643, "mean_absolute_difference_as_percent_of_the_mean_size": 6.8, "mean_absolute_difference_in_changes_between_members_as_percent_of_their_mean_size": 5.1}, "LDA against r²SCAN+rVV10": {"on_each_member's_sign": {"agree": 4, "disagree": 0}, "on_each_pair's_order": {"agree": 6, "disagree": 0}, "mean_difference": 0.337, "mean_absolute_difference_as_percent_of_the_mean_size": 3.5, "mean_absolute_difference_in_changes_between_members_as_percent_of_their_mean_size": 5.1}}}, {"quantity": "the wurtzite phase's e33, in C/m²", "methods_and_checks": ["DFT, for one domain at 0 K, from structures that the learned potential PET-MAD proposed. Each functional has its own relaxations. Against measurements, the constants e of stress-free cells in r²SCAN+rVV10 had errors of −13 to +24% (14 values) in AlN and its alloys."], "members": [{"member": "n = 0 (Al48N48)", "r²SCAN+rVV10": 1.34, "r²SCAN": 1.29, "PBEsol": 1.4, "LDA": 1.46}, {"member": "n = 4 (Al44In4N48)", "r²SCAN+rVV10": 1.27, "r²SCAN": 1.23, "PBEsol": 1.32, "LDA": 1.37}, {"member": "n = 8 (Al40In8N48)", "r²SCAN+rVV10": 1.21, "r²SCAN": 1.16, "PBEsol": 1.23, "LDA": 1.29}, {"member": "n = 16 (Al32In16N48)", "r²SCAN+rVV10": 1.15, "r²SCAN": 1.1, "PBEsol": 1.14, "LDA": 1.19}], "agreement": {"margin": 0.015, "all methods": {"on_each_member's_sign": {"agree": 4, "disagree": 0}, "on_each_pair's_order": {"agree": 6, "disagree": 0}}, "r²SCAN against r²SCAN+rVV10": {"on_each_member's_sign": {"agree": 4, "disagree": 0}, "on_each_pair's_order": {"agree": 6, "disagree": 0}, "mean_difference": -0.0475, "mean_absolute_difference_as_percent_of_the_mean_size": 3.8, "mean_absolute_difference_in_changes_between_members_as_percent_of_their_mean_size": 4.8}, "PBEsol against r²SCAN+rVV10": {"on_each_member's_sign": {"agree": 4, "disagree": 0}, "on_each_pair's_order": {"agree": 6, "disagree": 0}, "mean_difference": 0.03, "mean_absolute_difference_as_percent_of_the_mean_size": 2.8, "mean_absolute_difference_in_changes_between_members_as_percent_of_their_mean_size": 38.1}, "LDA against r²SCAN+rVV10": {"on_each_member's_sign": {"agree": 4, "disagree": 0}, "on_each_pair's_order": {"agree": 6, "disagree": 0}, "mean_difference": 0.085, "mean_absolute_difference_as_percent_of_the_mean_size": 6.8, "mean_absolute_difference_in_changes_between_members_as_percent_of_their_mean_size": 41.3}}}, {"quantity": "the wurtzite phase's d33 with its plane clamped, in pm/V", "methods_and_checks": ["DFT, for one domain at 0 K, from structures that the learned potential PET-MAD proposed. Each functional has its own relaxations. Against measurements, the constants d of stress-free cells in r²SCAN+rVV10 had errors of −22 to +28% (9 values) in AlN and its alloys."], "members": [{"member": "n = 0 (Al48N48)", "r²SCAN+rVV10": 3.23, "r²SCAN": 3.13, "PBEsol": 3.67, "LDA": 3.65}, {"member": "n = 4 (Al44In4N48)", "r²SCAN+rVV10": 3.19, "r²SCAN": 3.08, "PBEsol": 3.54, "LDA": 3.52}, {"member": "n = 8 (Al40In8N48)", "r²SCAN+rVV10": 3.12, "r²SCAN": 3.02, "PBEsol": 3.4, "LDA": 3.38}, {"member": "n = 16 (Al32In16N48)", "r²SCAN+rVV10": 3.23, "r²SCAN": 3.11, "PBEsol": 3.39, "LDA": 3.36}], "agreement": {"margin": 0.05, "all methods": {"on_each_member's_sign": {"agree": 4, "disagree": 0}, "on_each_pair's_order": {"agree": 2, "disagree": 0, "too_close_to_tell": 4}}, "r²SCAN against r²SCAN+rVV10": {"on_each_member's_sign": {"agree": 4, "disagree": 0}, "on_each_pair's_order": {"agree": 3, "disagree": 0, "too_close_to_tell": 3}, "mean_difference": -0.108, "mean_absolute_difference_as_percent_of_the_mean_size": 3.4, "mean_absolute_difference_in_changes_between_members_as_percent_of_their_mean_size": 18.9}, "PBEsol against r²SCAN+rVV10": {"on_each_member's_sign": {"agree": 4, "disagree": 0}, "on_each_pair's_order": {"agree": 2, "disagree": 0, "too_close_to_tell": 4}, "mean_difference": 0.307, "mean_absolute_difference_as_percent_of_the_mean_size": 9.6, "mean_absolute_difference_in_changes_between_members_as_percent_of_their_mean_size": 245.9}, "LDA against r²SCAN+rVV10": {"on_each_member's_sign": {"agree": 4, "disagree": 0}, "on_each_pair's_order": {"agree": 2, "disagree": 0, "too_close_to_tell": 4}, "mean_difference": 0.285, "mean_absolute_difference_as_percent_of_the_mean_size": 8.9, "mean_absolute_difference_in_changes_between_members_as_percent_of_their_mean_size": 254.1}}}, {"quantity": "the wurtzite phase's thickness coupling kt², in %", "methods_and_checks": ["DFT, for one domain at 0 K, from structures that the learned potential PET-MAD proposed. Each functional has its own relaxations. Against measurements, the coupling of stress-free cells in r²SCAN+rVV10 had errors of −4 to +94% (7 values) in AlN and its alloys."], "members": [{"member": "n = 0 (Al48N48)", "r²SCAN+rVV10": 5.2, "r²SCAN": 4.8, "PBEsol": 5.7, "LDA": 6.1}, {"member": "n = 4 (Al44In4N48)", "r²SCAN+rVV10": 4.7, "r²SCAN": 4.4, "PBEsol": 5.1, "LDA": 5.4}, {"member": "n = 8 (Al40In8N48)", "r²SCAN+rVV10": 4.2, "r²SCAN": 3.9, "PBEsol": 4.4, "LDA": 4.7}, {"member": "n = 16 (Al32In16N48)", "r²SCAN+rVV10": 3.9, "r²SCAN": 3.6, "PBEsol": 3.9, "LDA": 4.1}], "agreement": {"margin": 0.15, "all methods": {"on_each_member's_sign": {"agree": 4, "disagree": 0}, "on_each_pair's_order": {"agree": 6, "disagree": 0}}, "r²SCAN against r²SCAN+rVV10": {"on_each_member's_sign": {"agree": 4, "disagree": 0}, "on_each_pair's_order": {"agree": 6, "disagree": 0}, "mean_difference": -0.325, "mean_absolute_difference_as_percent_of_the_mean_size": 7.2, "mean_absolute_difference_in_changes_between_members_as_percent_of_their_mean_size": 6.8}, "PBEsol against r²SCAN+rVV10": {"on_each_member's_sign": {"agree": 4, "disagree": 0}, "on_each_pair's_order": {"agree": 6, "disagree": 0}, "mean_difference": 0.275, "mean_absolute_difference_as_percent_of_the_mean_size": 6.1, "mean_absolute_difference_in_changes_between_members_as_percent_of_their_mean_size": 38.6}, "LDA against r²SCAN+rVV10": {"on_each_member's_sign": {"agree": 4, "disagree": 0}, "on_each_pair's_order": {"agree": 6, "disagree": 0}, "mean_difference": 0.575, "mean_absolute_difference_as_percent_of_the_mean_size": 12.8, "mean_absolute_difference_in_changes_between_members_as_percent_of_their_mean_size": 52.3}}}, {"quantity": "the wurtzite phase's C33, in GPa", "methods_and_checks": ["DFT, for one domain at 0 K, from structures that the learned potential PET-MAD proposed. Each functional has its own relaxations. Against measurements, the stiffness of stress-free cells in r²SCAN+rVV10 had errors of −16 to +14% (19 values) in AlN and its alloys."], "members": [{"member": "n = 0 (Al48N48)", "r²SCAN+rVV10": 414.0, "r²SCAN": 413.0, "PBEsol": 383.0, "LDA": 401.0}, {"member": "n = 4 (Al44In4N48)", "r²SCAN+rVV10": 400.0, "r²SCAN": 398.0, "PBEsol": 372.0, "LDA": 391.0}, {"member": "n = 8 (Al40In8N48)", "r²SCAN+rVV10": 386.0, "r²SCAN": 384.0, "PBEsol": 362.0, "LDA": 381.0}, {"member": "n = 16 (Al32In16N48)", "r²SCAN+rVV10": 356.0, "r²SCAN": 354.0, "PBEsol": 336.0, "LDA": 355.0}], "agreement": {"margin": 1.5, "all methods": {"on_each_member's_sign": {"agree": 4, "disagree": 0}, "on_each_pair's_order": {"agree": 6, "disagree": 0}}, "r²SCAN against r²SCAN+rVV10": {"on_each_member's_sign": {"agree": 4, "disagree": 0}, "on_each_pair's_order": {"agree": 6, "disagree": 0}, "mean_difference": -1.75, "mean_absolute_difference_as_percent_of_the_mean_size": 0.4, "mean_absolute_difference_in_changes_between_members_as_percent_of_their_mean_size": 1.6}, "PBEsol against r²SCAN+rVV10": {"on_each_member's_sign": {"agree": 4, "disagree": 0}, "on_each_pair's_order": {"agree": 6, "disagree": 0}, "mean_difference": -25.8, "mean_absolute_difference_as_percent_of_the_mean_size": 6.6, "mean_absolute_difference_in_changes_between_members_as_percent_of_their_mean_size": 19.7}, "LDA against r²SCAN+rVV10": {"on_each_member's_sign": {"agree": 4, "disagree": 0}, "on_each_pair's_order": {"agree": 6, "disagree": 0}, "mean_difference": -7.0, "mean_absolute_difference_as_percent_of_the_mean_size": 1.8, "mean_absolute_difference_in_changes_between_members_as_percent_of_their_mean_size": 21.3}}}]}